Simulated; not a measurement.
{"formula": "NbPt8Ga2", "space_group": "C2/m", "property": "orbital make-up of the electronic states", "method": {"name": "r²SCAN, with Löwdin's projections of the states", "program": "our DFT code", "known_error": "In our tests on 61 crystals, our DFT code and VASP agreed within 0.05 eV on a centre and 1 point on a share nine times in ten, but another choice of orbitals often changes a share by 10 to 60% of itself, and typically moves a centre by 0.1 eV, or by 0.3 for an early metal's d and 0.7 for a metal's p."}, "notes": ["Our DFT code projects the states on free atoms' orbitals, made orthogonal by Löwdin's method, and our own script averages over energy, so counts and shares are approximate.", "A shell's centre is the mean energy of the middle 80% of its filled states, over all its element's atoms, and its marks are the means around their 10% and 90% points. Its count includes its share of the bonds, so a formally empty shell has one too.", "Energies are from the Fermi level, and states are counted down to −12 eV, or −17 for Nb 4d, Ga 4s and Ga 4p. A shell may have gaps between its marks, so its centre is a mean and needn't be a level. Weight in a distant band can pull a mark far out, and the centre too.", "Densities of states are of both spins, and are converged to about 5%, except beside narrow peaks and in dips. Those at the Fermi level are averaged over about 0.1 eV, so beside a steep edge they take in its tail.", "The rest of the states lies in shells that aren't named, such as most elements' outer s, or in no orbital, as between the atoms. Most metals' empty p shells aren't projected on, so their neighbours' counts and shares take in part of that weight.", "These states are calculated without spin–orbit coupling, which would split Pt 5d."], "values": {"filled_shells": {"Nb 4d": {"electrons_per_atom": 4.0, "centre_eV": -3.48, "lower_mark_eV": -6.2, "upper_mark_eV": -0.6}, "Pt 5d": {"electrons_per_atom": 9.0, "centre_eV": -3.42, "lower_mark_eV": -5.9, "upper_mark_eV": -1.0}, "Ga 4s": {"electrons_per_atom": 1.1, "centre_eV": -7.63, "lower_mark_eV": -10.1, "upper_mark_eV": -2.3}, "Ga 4p": {"electrons_per_atom": 2.3, "centre_eV": -4.66, "lower_mark_eV": -7.9, "upper_mark_eV": -1.1}}, "states_at_the_fermi_level_per_eV_per_atom": 0.71, "mean_states_per_eV_per_atom_in_ranges_from_the_fermi_level": {"−1.5 to 0 eV": 0.86, "−0.3 to 0 eV": 0.88, "0 to 0.3 eV": 0.42, "0 to 1.5 eV": 0.37}, "shares_at_the_fermi_level_percent": {"Pt 5d": 71, "Nb 4d": 9, "Ga 4p": 7, "Ga 4s": 2, "the rest": 10}, "states_at_the_fermi_level_per_eV_per_atom_of_its_element": {"Nb 4d": 0.73, "Pt 5d": 0.7, "Ga 4s": 0.091, "Ga 4p": 0.26}}, "structure": {"cell": {"a": 14.106, "b": 4.017, "c": 6.379, "beta": 111.11}, "sites": [["Nb", "2a", 0, 0, 0], ["Pt", "4i", 0.1081, 0, 0.458], ["Pt", "4i", 0.1788, 0, 0.9321], ["Pt", "4i", 0.3552, 0, 0.8013], ["Pt", "4i", 0.4601, 0, 0.2718], ["Ga", "4i", 0.2874, 0, 0.347]], "relaxed_in": "r²SCAN", "starting_structure": "a calculated one from the Alexandria database"}, "ground_state": {"method": "r²SCAN", "program": "our DFT code", "energy_above_hull_meV_per_atom": 69, "magnetic_order": "none"}, "notes_on_the_results": {"notes": ["Within 1.5 eV of the Fermi level the density of states, per eV and atom and averaged over about 0.1 eV, is highest (1.26) at −1.45 eV. Within 1.5 eV of the Fermi level it is lowest (0.29) at +0.30 eV."]}, "run_times": {"this_property": ["Our DFT code, r²SCAN single point with density of states (11 atoms, 486 k-points, 3,179-point k-mesh for the density of states): 77 s on 16 vCPUs (AMD EPYC)."]}}